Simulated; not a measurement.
{"formula": "Sr2Ti2As2OF2", "space_group": "I4/mmm", "property": "altermagnetism and spin splitting", "method": {"name": "r²SCAN", "program": "dft", "known_error": "Its classing of a given order agreed with a second analysis for all 137 antiferromagnets in our tests, so it is as sure as the calculated order and structure."}, "notes": ["These values belong to the calculated collinear order, which may well not be the real one, and another order would have others.", "In the calculated order, spins are opposed in half of the Ti–Ti pairs at 2.86 Å and in half at 4.05 Å. The real crystal's pattern can be another.", "The remaining notes are on the crystal's structure and ground state.", "r²SCAN can choose the wrong magnetic order, or give one to a crystal that really has none."], "caution": "The crystal's structure or ground state is in some doubt; see the notes after the results.", "structure": {"cell": {"a": 4.048, "c": 19.505}, "sites": [["Sr", "4e", 0, 0, 0.1774], ["Ti", "4c", 0, 0.5, 0], ["As", "4e", 0, 0, 0.4081], ["O", "2a", 0, 0, 0], ["F", "4d", 0, 0.5, 0.25]], "relaxed_in": "r²SCAN", "starting_structure": "a calculated one from the Materials Project"}, "values": {"is_altermagnet": false, "largest_spin_moment_within_a_sphere_μB": 0.46}, "ground_state": {"method": "r²SCAN", "program": "dft", "energy_above_hull_meV_per_atom": 0, "magnetic_order": "antiferromagnetic"}, "notes_on_the_results": {"notes": ["It isn't an altermagnet, since a translation takes one spin's atoms to the other's, which makes the two spins' bands the same at every k-point. None of the orders that were searched is one.", "The remaining notes are on the crystal's structure and ground state.", "In its magnetic order, a distortion shifts atoms by up to 0.03 Å, which is averaged out in the structure that is given.", "Without a U, the gap in r²SCAN of a compound with moments on an open d shell can be several times too narrow."]}}